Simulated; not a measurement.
{"formula": "InSiP3", "space_group": "Pnma", "property": "point defect", "of": {"defect": "Si vacancy"}, "method": {"name": "r²SCAN supercell at one k-point, searched from several starting structures in PBEsol, corrected for its size, and set against HSE06's band edges", "program": "VASP 6.6.1, with our DFT code for the band edges and the permittivity, and pydefect 0.10.1 for the correction"}, "notes": ["Charges from +2 to −2 were calculated, in a supercell of 80 atoms whose images lie 12.2 Å apart. There, at one mean-value k-point, away from Γ, VASP relaxed 16 defect structures with PBEsol, and then, with r²SCAN, the best at each charge that the defect held. A relaxation stops, often at its first step in the second functional, once it is predicted to gain under 4 meV more in the first or 8 meV in the second, and that gain is counted. One that runs out of steps may have up to 50 meV left. The size correction (after Kumagai and Oba) uses a static permittivity of 19 to 27 by axis.", "Two or more of the vacancy's holes can bond the anions around it in many ways, and the search began from few of those. In our tests on cations' vacancies a wider one lowered some states by over 1 eV, and changed the stable charges of 25 of 38, mostly by adding a positive one low in the gap. So at the charges that hold that many holes the energy may be too high, and a stable charge or a level may be missing or wrong."], "caution": "Some of these results are doubtful; see the notes after them.", "values": {"host_band_gap_eV": 0.51, "stable_charges": [0], "further_charges_may_be_stable": true, "transition_levels": [], "formation_energy_with_fermi_level_at_valence_band_top_eV": {"0": 1.33, "-2": 2.79}, "formation_energy_with_fermi_level_in_mid_gap_eV": 1.33, "growth_for_these_energies": {"favours_the_defect": "most", "chemical_potentials_from_elements_at_0_K_eV": {"Si": -0.47}, "in_equilibrium_with": ["the phases into which the crystal would decompose, in its place", "elemental P", "solid SiP₂ from the Materials Project"]}, "opposite_growth": {"chemical_potentials_from_elements_at_0_K_eV": {"Si": -0.25}, "in_equilibrium_with": ["the phases into which the crystal would decompose, in its place", "solid SiP₂ from the Materials Project", "solid SiP from the Materials Project"], "adds_to_formation_energy_eV": 0.22}}, "structure": {"cell": {"a": 6.124, "b": 10.182, "c": 6.58}, "sites": [["In", "4a", 0, 0, 0], ["Si", "4c", 0.0005, 0.25, 0.4199], ["P", "4c", 0.1296, 0.25, 0.1011], ["P", "8d", 0.0968, 0.0665, 0.5927]], "relaxed_in": "r²SCAN", "starting_structure": "a calculated one from the Alexandria database"}, "ground_state": {"method": "r²SCAN", "program": "our DFT code", "energy_above_hull_meV_per_atom": 19, "magnetic_order": "none"}, "notes_on_the_results": {"notes": ["Aligned by the mean electrostatic potential, HSE06's valence-band top lies 0.19 eV below r²SCAN's, and its conduction-band bottom 0.14 eV above r²SCAN's, whose gap is 0.18 eV with the supercell's settings. Unless it is said below, a deep level stays put while those edges move, so its depth changes by that edge's shift.", "The defect is neutral at every Fermi level, with no level in the gap. No negative state was found to be stable in the gap (though the crossing (0/−2) lies only 0.22 eV inside the conduction band).", "At a charge of 0, one P atom nearby moves 2.2 Å, into the empty site, and then has 3 P at 2.22 to 2.26 Å.", "At a charge of −2 it or the atoms near it can rearrange, but the best such structure that was found misses being stable by 0.45 eV where it comes nearest: one P atom nearby moves 2.2 Å, into the empty site, and then has 3 P at 2.21 to 2.27 Å.", "These energies put the crystal 19 meV per atom above its competing phases of other formulas, which is within the functional's error, so it is taken as level with them, which narrows the chemical potentials' range or fixes them.", "With the Fermi level at the valence-band top, the formation energy is 2.83 eV at a charge of +2. By these runs that charge is never stable, and in a larger cell the defect may not keep it.", "At a charge of 0 it has in effect become P on Si's site beside a vacancy of P. No barrier to that change was calculated, so a plain vacancy may persist, with other levels. Only the nearest neighbours are listed, so longer bonds may be left out.", "The remaining notes are on the crystal's structure and ground state.", "In r²SCAN, a gap as narrow as this crystal's is often half the real one, or less."], "on_the_method": {"known_error": "This sort of defect wasn't checked systematically, but donors' levels deeper than 0.1 eV were 0.4 eV from measured ones on average, and anion vacancies' 0.6 eV; formation energies were 0.5 eV off for Schottky and Frenkel pairs, nearly all in halides, and a like calculation of neutral oxygen vacancies was 0.8 eV off."}}, "run_times": {"this_property": ["Our DFT code, r²SCAN single point (20 atoms, 24 k-points): 14 s on 4 vCPUs (Intel Xeon).", "Our DFT code, HSE06 single point with band energies, 3 runs (20 atoms, 54 k-points): from 1.9 min (bands at 2 k-points) to 6.5 min (bands at 14 k-points) on 32 vCPUs (Intel Xeon), summing to 13 min.", "Our DFT code, r²SCAN single point with band energies (20 atoms, 75 k-points, bands at 4 k-points): 19 s on 4 vCPUs (Intel Xeon).", "Our DFT code, r²SCAN DFPT Γ-point phonons, permittivity and Born charges with their ground state (20 atoms, 90 k-points, 360-point k-mesh for the density and further k-points of its own for the field's response): 3.6 min on 16 vCPUs (Intel Xeon).", "pydefect, finite-size charge corrections, 15 runs: 2 to 3 s each on 4 vCPUs, summing to 34 s.", "Its runs, timed or not, include those on the perfect crystal, and any on an element, but not those behind its hull of competing phases."]}}